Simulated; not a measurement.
{"step": "TaCl5* → TaCl4* + Cl*", "covered_by": "Ta*, 25 in the cell, or 17.9 a nm²", "face": "Al₃Ta(110)", "about": "Part of a network of reactions for the thermal atomic layer deposition of Al3Ta on itself. The slab was cut from the crystal at rev-vdW-DF2's lattice (a = 3.846, c = 8.550 Å), and is 8.1 Å thick, with its lowest 57% of atoms held and Al outermost. In rev-vdW-DF2 it had the lowest surface energy of 23 endings of 9 low-index faces that aren't polar, each in its smallest cell, at chemical potentials midway between those of the film's equilibria with its two neighbouring solids. In rev-vdW-DF2's tests of this slab with Cl, CO and an adatom, a finer k-mesh than the energies' moved an energy of adsorption by up to 0.01 eV (0.7%), a wider cell (where the site was the same) by 0.01 eV (0.6%), and more held layers by 0.04 eV (2.3%), where the percentages are of those energies' mean size.", "method": "Plane-wave PAW DFT in our DFT code. rev-vdW-DF2 made the structures and vibrations, from starts that learned potentials proposed, and r²SCAN+rVV10, optB88-vdW and RPBE are single points on those structures. optB88-vdW is close kin to rev-vdW-DF2, so their agreement shows little. RPBE has no dispersion, so it binds large fragments too weakly, to the slab and to each other. A star marks what is adsorbed. Energies are electronic, with no zero-point energy unless they say so. PET-MAD ran with D3 dispersion. The slab is Al66Ta18, with its lowest 48 atoms held, in a cell of 1.40 nm² by 27.5 Å, with a dipole correction. Its k-mesh is 2×2 shifted for structures and 3×3 for energies, which are extrapolated from a Gaussian smearing of 0.2 eV. Each energy had a search for lower electronic states. rev-vdW-DF2's also tested for a magnet, and the other methods have spin only where it found one. In a bond or a structure the slab's atoms are marked (s) and the layer's (l), and z is from the slab's highest atom under the layer alone. Atoms count as bonded within 1.22 times the sum of their covalent radii plus 0.1 Å, and hollows of different stacking aren't told apart. Wavenumbers are with the slab held still, so by the reduced mass the stretch of a bond to one of its atoms is too low, by up to about half where that atom is much the lighter. The layer is held still too, so the stretch of a heavy atom's bond to one of its light atoms can be several times too low. The layer serves as the surface. Its atoms stay near their places in the lowest arrangement found in which all touch the slab, and none of the slab's moves by over about 1.8 Å. Each energy is taken against that layer alone. Whatever the equation names is added to the whole layer. Whether such a layer would form, or last at a process's temperature, isn't tested here. Each reactant and product is at its lowest found, in a cell of its own with the whole layer.", "the_layer_alone_in_rev-vdW-DF2": {"copies_by_their_bonds": {"Ta to 1 Al": 11, "Ta to 4 Al and 1 Ta": 6, "Ta to 5 Al": 6, "Ta to 2 Al": 2}, "contacts_of_bonding_length_between_copies": {"Ta–Ta": 77}, "it_rebuilds_the_face": "It moves atoms of the slab by up to about 1.1 Å."}, "search": "The learned potential PET-MAD began 18 scans and 40 guesses with the bonds half made, and refined the lowest. DFT tried 2 of its lowest paths, and a lower one may exist. Moves between sites are taken to be faster than the step.", "known_errors": ["Against 15 barriers of small molecules on Ru, Rh, Ir and NiAl, derived from measurements (three are those of functionals that match molecular beams, one of them RPBE), the mean absolute error was 0.41 eV (46% of the mean size) in rev-vdW-DF2, 0.50 (55%) in r²SCAN+rVV10, 0.35 (39%) in optB88-vdW and 0.16 (18%) in RPBE. On average rev-vdW-DF2 put the 7 from the gas 0.56 eV (77%) too low, the 5 splittings on the surface 0.29 eV (31%) too low and the 3 recombinations 0.28 eV (22%) too high. In rev-vdW-DF2, 29 differences between them of over 0.2 eV (0.87 on average) were 58% off, and 86% had the right sign. So rev-vdW-DF2 missed our pass mark (0.2 eV and 25%, with differences under 50% off and 85% right in sign). RPBE met it. Trends between faces are barely tested. No measured case had a halogen, a precursor or a large ligand, or was on Mo or a silicide.", "In all 26 whole reactions that were checked against tabulated enthalpies (of metal halides, carbonyls and RuO₄), all four methods put the way from the gaseous precursor to the film too far uphill, by a mean 1.6 to 1.9 eV a molecule (47% to 57% of the mean size). Their spread doesn't show this error, and how it's shared among the steps is unknown.", "That check is of clean faces. Among spectators only two values were checked, water's binding among O on Ru and CO's barrier to burning among O on Rh (with 0.44 of a layer, against the measured 0.5), and the mean absolute error was 0.18 eV (20% of the mean size) in rev-vdW-DF2, 0.33 (37%) in r²SCAN+rVV10, 0.18 (21%) in optB88-vdW and 0.27 (30%) in RPBE. These are too few for a pass.", "A lower arrangement may exist. A fragment that is no step's reactant has seldom had such a start.", "Of 161 random states and tops on covered faces, a search twice as long from another seed found one lower by over 0.1 eV for 29 (18%), by 1.12 eV at most, and only a higher one for 25. It found one for 1 of the 2 that had none.", "In 14 random cases with no spin in the narrower cells, VASP's r²SCAN+rVV10 gave the saddles' heights over their two ends within 0.008 eV of this program's on average (1.0% of their mean size), and 0.04 eV at worst."], "outcome": "The top is a saddle that was converged on DFT's forces, with a negative curvature along its mode. DFT relaxations from its two sides gave the structures before and after it. Those could stop at 0.05 eV/Å, so either may be a shelf and no true minimum.", "top_above_the_reactants_eV": {"covered": {"rev-vdW-DF2": 0.03, "r²SCAN+rVV10": 0.01, "optB88-vdW": 0.02, "RPBE": 0.02, "range": "0.02 eV, of values near zero (0.02 eV without RPBE)"}, "clean": {"rev-vdW-DF2": 0.28, "r²SCAN+rVV10": 0.36, "optB88-vdW": 0.3, "RPBE": 0.31}}, "top_above_the_free_molecule_eV": {"covered": {"rev-vdW-DF2": -6.73, "r²SCAN+rVV10": -7.75, "optB88-vdW": -6.61, "RPBE": -4.87, "range": "2.88 eV, 44% of their mean size (1.14 eV without RPBE)", "signs": "agree"}, "clean": {"rev-vdW-DF2": -2.02, "r²SCAN+rVV10": -2.21, "optB88-vdW": -2.03, "RPBE": -0.62}}, "rise_of_the_top_from_the_clean_face_eV": {"rev-vdW-DF2": -4.72, "r²SCAN+rVV10": -5.54, "optB88-vdW": -4.58, "RPBE": -4.25, "range": "1.29 eV, 27% of their mean size (0.96 eV without RPBE)", "signs": "agree"}, "rates": {"about": "By transition-state theory, at kT/h over the highest in free energy of the top and the two sides, with no tunnelling, diffusion or count of equivalent paths. Where two fragments meet, a constant is per site, and is to be multiplied by both coverages. The adsorbate's atoms vibrate harmonically on a rigid slab, with imaginary modes and those under 50 cm⁻¹ raised to that, which understates the entropy of what is loosely bound. They leave out the layer's own vibrations and the entropy of its arrangements. The products apart have no energy here, so no rise to them is counted.", "°C": [200, 300, 400], "forward": {"rev-vdW-DF2_zero_point_change_to_the_top_eV": -0.01, "rev-vdW-DF2_prefactor_over_the_top_at_300_°C_per_s": "3.2e+12", "log10_rate_constant_per_s": {"rev-vdW-DF2": [12.3, 12.4, 12.4], "r²SCAN+rVV10": [12.5, 12.5, 12.5], "optB88-vdW": [12.3, 12.4, 12.4], "RPBE": [12.4, 12.4, 12.4], "range": [0.2, 0.1, 0.1], "range_without_RPBE": [0.2, 0.1, 0.1]}}, "from_the_gas": {"about": "Of an ideal gas that is trapped at every collision, and then either leaves or takes this step, on 15 sites a nm².", "collisions_per_site_and_s_at_10_Pa": [4300.0, 3900.0, 3600.0], "log10_chance_per_collision": {"rev-vdW-DF2": [0.0, 0.0, 0.0], "r²SCAN+rVV10": [0.0, 0.0, 0.0], "optB88-vdW": [0.0, 0.0, 0.0], "RPBE": [0.0, 0.0, 0.0], "range": [0.0, 0.0, 0.0], "range_without_RPBE": [0.0, 0.0, 0.0]}}}, "in_rev-vdW-DF2": {"apart": {"TaCl5*": "Ta to 4 Ta; Cl to 2 Ta (×4)"}, "along_the_path": {"before": {"eV_against_the_top_on_the_structures_mesh": -0.02, "parting_Ta1–Cl6_Å": 2.62, "bonded": "Ta to 4 Ta; Cl to 2 Ta (×4)"}, "top": {"eV_against_the_top_on_the_structures_mesh": 0.0, "parting_Ta1–Cl6_Å": 2.84, "bonded": "Ta to 4 Ta; Cl to 2 Ta (×4)"}, "after": {"eV_against_the_top_on_the_structures_mesh": -1.29, "parting_Ta1–Cl6_Å": 3.91, "bonded": "Ta to 8 Ta; Cl to 1 Ta; Cl to 2 Ta (×3); Cl to 3 Ta"}}, "at_the_top": {"bonds_to_the_slab_Å": {"Ta1–Ta(l)": [2.77, 2.77, 3.12, 3.36], "Cl3–Ta(l)": [2.46, 2.68], "Cl4–Ta(l)": [2.47, 2.68], "Cl5–Ta(l)": [2.45, 2.65], "Cl6–Ta(l)": [2.46, 2.66]}, "own_bonds_Å": {"Ta1–Cl2": 2.42, "Ta1–Cl3": 2.65, "Ta1–Cl4": 2.62, "Ta1–Cl5": 2.68, "Ta1–Cl6": 2.84}, "bader_charge_e": -1.96, "bader_charges_e": {"Ta1": 1.22, "Cl2": -0.6, "Cl3": -0.64, "Cl4": -0.64, "Cl5": -0.64, "Cl6": -0.66}, "work_function_eV": {"the_layer_alone": 4.11, "with_it": 4.72}, "wavenumbers_cm-1": "77i 51 77 87 92 109 123 125 139 153 169 185 196 272 274 281 288 299", "structure_Å": "Ta1 0.00 0.00 3.50; Cl2 0.09 0.05 5.92; Cl3 -1.71 1.94 4.08; Cl4 -1.67 -1.94 4.10; Cl5 1.56 -2.09 4.12; Cl6 1.55 2.29 4.14; Ta(l) -0.03 -2.34 2.01; Ta(l) 1.27 0.02 0.65; Ta(l) -1.42 0.02 0.46; Ta(l) -0.05 2.34 2.01; Ta(l) -2.80 2.20 1.89; Ta(l) -2.77 -2.14 1.90; Ta(l) 2.71 -2.04 1.94; Ta(l) 2.69 2.00 1.97"}}, "notes": ["Past the top further bonds part, to give TaCl3* + 2 Cl*, so the path doesn't end at the equation's products."], "doubts": ["Some of these results are doubtful; see the notes after them."], "notes_on_the_results": {"doubts": ["In rev-vdW-DF2 1 of 3 starts of TaCl5* didn't stay as they were. The lowest of those became TaCl* + 4 Cl*, 1.78 eV below the given state, which may be short-lived.", "On PET-MAD 111 of 112 starts of TaCl5* broke up, so it may split as it lands. Its state is only the lowest that stayed whole.", "The clean face's top had the program's warning on its electronic state: unconfirmed state."]}, "run_times": ["a search for a fragment's layers with the learned potential PET-MAD (114 atoms): 4,065 s on 16 vCPUs (AMD EPYC).", "anneals by molecular dynamics, and relaxations with a learned potential, and not DFT (109 atoms): 120 s on one shared H100.", "relaxations with a learned potential, and not DFT (109 atoms): 1 s on one shared H100.", "rev-vdW-DF2 relaxation of a slab in our DFT code, 2 runs (109 atoms): 118 to 478 s each on 16 vCPUs (AMD EPYC).", "rev-vdW-DF2 single point on a slab in our DFT code, with a search for lower electronic states, 4 runs (109 to 115 atoms): 120 to 789 s each on 16 vCPUs (AMD EPYC, Intel Xeon).", "a search for a fragment's poses with the learned potential PET-MAD (115 atoms): 1,711 s on 16 vCPUs (Intel Xeon).", "a search for a step's saddles with the learned potential PET-MAD (115 atoms): 1,036 s on 16 vCPUs (AMD EPYC).", "rev-vdW-DF2 search for a saddle and its ends in our DFT code, with the learned potential PET-MAD choosing the steps (115 atoms): 1,494 s on 16 vCPUs (Intel Xeon).", "r²SCAN+rVV10 single point on a slab in our DFT code, with a search for lower electronic states, 2 runs (109 to 115 atoms): 425 to 573 s each on 16 vCPUs (AMD EPYC, Intel Xeon).", "optB88-vdW single point on a slab in our DFT code, with a search for lower electronic states, 2 runs (109 to 115 atoms): 207 to 217 s each on 16 vCPUs (Intel Xeon).", "RPBE single point on a slab in our DFT code, with a search for lower electronic states, 2 runs (109 to 115 atoms): 108 to 157 s each on 16 vCPUs (Intel Xeon).", "rev-vdW-DF2 force constants of an adsorbate by finite differences in our DFT code (115 atoms): 3,355 s on 16 vCPUs (Intel Xeon)."]}